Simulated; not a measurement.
{"formula": "Zn2MoO4(SeO3)", "space_group": "P2_1", "property": "relaxed structure and ground state", "method": {"name": "revPBE", "program": "dft", "in_general": "The crystal is relaxed with density functional theory in a plane-wave PAW code, using revPBE, a GGA functional, with spin. DFT starts from a learned potential's guess (PET-MAD or PET-OMat) where that lies near the starting structure, and from the starting structure too where the guess goes far. A few collinear magnetic orders are tried wherever a moment survives, and the relaxation keeps the starting symmetry unless such an order lowers it. All this is at 0 K, for perfectly ordered crystals, without zero-point energy, spin–orbit coupling, a Hubbard U or long-range dispersion forces."}, "structure": {"cell": {"a": 5.44, "b": 9.552, "c": 7.943, "beta": 86.31}, "sites": [["Zn", "2a", 0.1425, 0, 0.3383], ["Zn", "2a", 0.3778, 0.1896, 0.9668], ["Mo", "2a", 0.3995, 0.6637, 0.4601], ["Se", "2a", 0.1157, 0.8864, 0.9474], ["O", "2a", 0.0928, 0.3085, 0.9108], ["O", "2a", 0.3515, 0.7706, 0.9156], ["O", "2a", 0.1787, 0.5442, 0.5518], ["O", "2a", 0.2774, 0.836, 0.4516], ["O", "2a", 0.229, 1.0146, 0.0888], ["O", "2a", 0.3383, 0.162, 0.4176], ["O", "2a", 0.5094, 0.1091, 0.7495]], "relaxed_in": "revPBE", "starting_structure": "a measured one from the Crystallography Open Database", "before_relaxation": {"space_group": "P2_1", "cell": {"a": 5.181, "b": 8.324, "c": 7.154, "beta": 98.41}, "sites": [["Zn", "2a", 0.0326, 0, 0.2727], ["Zn", "2a", 0.4387, 0.1808, 0.9939], ["Mo", "2a", 0.4259, 0.6681, 0.4849], ["Se", "2a", 0.0429, 0.8792, 0.8822], ["O", "2a", 0.1622, 0.3446, 0.9532], ["O", "2a", 0.2018, 0.6987, 0.8757], ["O", "2a", 0.2207, 0.5145, 0.5447], ["O", "2a", 0.2507, 0.8475, 0.4551], ["O", "2a", 0.2667, 0.9731, 0.0444], ["O", "2a", 0.304, 0.1872, 0.3297], ["O", "2a", 0.4735, 0.1173, 0.7305]]}}, "values": {"volume_Å3_per_atom": 18.72, "density_g_per_cm3": 3.37, "formation_energy_eV_per_atom": -1.397, "band_gap_eV": 3.82, "least_direct_gap_eV": 3.83, "magnetic_order": "none"}, "measured": ["The calculation began from the structure of COD 4325286 (Nguyen et al., Inorganic Chemistry, 2011, doi:10.1021/ic200511q)."], "notes_on_the_results": {"notes": ["Relaxed Zn₂MoO₄(SeO₃): space group P2_1, 22 atoms in the primitive cell, 18.72 Å³ per atom, 3.37 g/cm³", "Neighbours: Zn1 and Zn2 have 4 O at 1.95 to 2.07 Å [ZnO₄, with angles of 99 to 125°]. Mo has 4 O at 1.78 Å [MoO₄ tetrahedron]. Se has 3 O (1 at 1.70, 1 at 1.72 and 1 at 1.80 Å) [SeO₃ trigonal pyramid]. O1 and O2 have 1 Se at 1.70 to 1.72 Å and 1 Zn at 1.95 to 2.00 Å (Se–O–Zn 126 to 140°). O3, O4, O6 and O7 have 1 Mo at 1.78 Å and 1 Zn at 1.95 to 2.00 Å (Mo–O–Zn 130 to 155°). O5 has 1 Se at 1.80 Å and 2 Zn at 2.01 and 2.07 Å. The shortest Zn–Mo distance is 3.42 Å and Zn–Zn 3.62 Å.", "DFT ends in this structure from a learned potential's guess, which lay near the starting structure.", "Formation energy: −1.397 eV per atom, from hcp Zn (space group P6_3/mmc), bcc Mo (space group Im-3m), trigonal Se (space group P3_121) and O₂ molecules.", "Magnetism: no moments survive from a start with parallel spins.", "Band gap (revPBE): 3.82 eV, indirect, from Γ to a point near k = (0.13, 0, 0.04). At their nearest, the two edges' k-points lie 0.15 Å⁻¹ apart. The least direct gap is 3.83 eV, at Γ. Here k is in the reciprocal axes of the conventional cell."]}, "run_times": {"this_calculation": ["The learned potential PET-MAD, first guess at the structure, which DFT may not use (22 atoms): 18 s on 4 vCPUs (AMD EPYC).", "revPBE single point (22 atoms, 36 k-points, spin-polarised): 20 s on 4 vCPUs (AMD EPYC).", "revPBE single point (22 atoms, 108 k-points): 12 s on 16 vCPUs (AMD EPYC).", "revPBE relaxation, 2 runs (22 atoms): 6 s (24 k-points, 2 steps) and 16 s (36 k-points, 11 steps) on 16 vCPUs (AMD EPYC).", "revPBE single point with band energies (22 atoms, 24 k-points, bands at 77 k-points): 28 s on 16 vCPUs (AMD EPYC).", "revPBE single point with band energies (22 atoms, 24 k-points, bands at 15 k-points): 20 s on 4 vCPUs (AMD EPYC).", "Together these used 20 vCPU-minutes."]}}